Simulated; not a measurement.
{"formula": "BiOI", "space_group": "P4/nmm", "property": "relaxed structure and ground state", "method": {"name": "vdW-DF2", "program": "VASP 6.6.1", "in_general": "The crystal is relaxed with density functional theory in VASP, a plane-wave PAW code, using vdW-DF2, a nonlocal van der Waals functional, with spin. DFT starts from a learned potential's guess (PET-MAD or PET-OMat) where that lies near the starting structure, and from the starting structure too where the guess goes far. A few collinear magnetic orders are tried wherever a moment survives, and the relaxation keeps the starting symmetry unless such an order lowers it. All this is at 0 K, for perfectly ordered crystals, without zero-point energy, spin–orbit coupling or a Hubbard U. VASP gives the energies, forces and stresses, and our own optimiser moves the atoms and the cell, with the stress corrected for the finite cutoff.", "caveats": ["Spin–orbit coupling, which is left out, may narrow or close this gap. In our tests on 266 insulators with bismuth, pooled over methods from PBE and r²SCAN to hybrids and G₀W₀, it took 0.45 eV off the gap in the median, and up to 1.7."]}, "structure": {"origin_choice": 2, "cell": {"a": 4.137, "c": 9.755}, "sites": [["Bi", "2c", 0.25, 0.25, 0.1286], ["O", "2a", 0.75, 0.25, 0], ["I", "2c", 0.25, 0.25, 0.671]], "relaxed_in": "vdW-DF2", "starting_structure": "a measured one from the Crystallography Open Database", "before_relaxation": {"space_group": "P4/nmm", "origin_choice": 2, "cell": {"a": 3.994, "c": 9.155}, "sites": [["Bi", "2c", 0.25, 0.25, 0.1336], ["O", "2a", 0.75, 0.25, 0], ["I", "2c", 0.25, 0.25, 0.6659]]}}, "values": {"volume_Å3_per_atom": 27.83, "density_g_per_cm3": 7.0, "formation_energy_eV_per_atom": -1.043, "band_gap_eV": 1.19, "least_direct_gap_eV": 1.5, "magnetic_order": "none"}, "measured": ["Measured at 295 K: a = 3.994 Å and c = 9.155 Å (Kandanapitiye et al., Inorganic Chemistry, 2014; COD 4341500). The relaxed volume is 14.3% larger. In the measured cell, the relaxed fractional coordinates put every atom within 0.05 Å of its measured place."], "notes_on_the_results": {"notes": ["Relaxed BiOI: space group P4/nmm, 6 atoms in the primitive cell, 27.83 Å³ per atom, 7.00 g/cm³", "Neighbours: Bi has 4 O at 2.42 Å and 4 I at 3.52 Å [BiO₄I₄ square antiprism]. O has 4 Bi at 2.42 Å. I has 4 Bi at 3.52 Å. The shortest Bi–Bi distance is 3.85 Å.", "The strongest bonds, judged by their lengths, form layers, and the shortest contact between those is I–I at 4.44 Å.", "Formation energy: −1.043 eV per atom, from rhombohedral Bi (space group R-3m), O₂ molecules and solid I₂ (space group Cmce).", "Magnetism: no moments survive from a start with parallel spins.", "Band gap (vdW-DF2): 1.19 eV, indirect, from a point near k = (0.43, 0, 0.45) to Γ. The least direct gap is 1.50 eV, at a point near k = (0, 0, 0.35). Spin–orbit coupling, which is left out, may narrow or close this gap. In our tests on 266 insulators with bismuth, pooled over methods from PBE and r²SCAN to hybrids and G₀W₀, it took 0.45 eV off the gap in the median, and up to 1.7. Here k is in the reciprocal axes of the conventional cell."]}, "run_times": {"this_calculation": ["VASP, vdW-DF2 single point (6 atoms, 32 k-points, spin-polarised, light settings): 51 s on 16 vCPUs (AMD EPYC).", "The learned potential PET-OMat, finite-difference Hessian to precondition DFT's relaxation, 2 runs (6 atoms): 10 to 12 s each on 4 vCPUs (Intel Xeon).", "VASP, vdW-DF2 relaxation, 2 runs (6 atoms): 1.9 min (32 k-points, 5 steps) and 1.9 min (147 k-points, 3 steps) on 16 vCPUs.", "VASP, vdW-DF2 single point with band energies (6 atoms, 64 k-points, bands at 97 k-points): 78 s on 16 vCPUs (Intel Xeon).", "Together these used 96 vCPU-minutes."]}}